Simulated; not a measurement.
{"formula": "Zr3NiAs2", "space_group": "Pnma", "property": "relaxed structure and formation energy", "method": {"name": "r²SCAN", "program": "dft", "known_error": "On compounds other than oxides and halides in our tests, it missed measured formation enthalpies by 0.06 eV per atom and volumes by 1.6% on average. Its competing phases and elements may have used any of our builds. Put on one zero, their energies agreed within 0.13 meV per atom in nine of ten, but about one magnetic run in fifty ended in another state."}, "notes": ["A learned potential took the relaxation's first steps, and DFT finished it. No distortion of lower symmetry was looked for, except any that an order of spins or orbitals brings, so the crystal may be unstable against one.", "The hull is built from a list of measured and predicted phases of these elements, in the same method. Most of those were relaxed by a learned potential and then loosely by DFT, which in a few left the potential's cell as it was.", "In our tests the cohesive energies of 22 transition metals missed by 0.4 eV per atom on average, and a compound carries its elements' errors in proportion.", "The states at the Fermi level are averaged over about 0.1 eV.", "A label such as Zr1 counts that element's sites, in the structure's order.", "The formation energy is relative to ω-Zr (lower in r²SCAN than its usual form), ferromagnetic fcc Ni and black As (not its usual form).", "Our list of phases has no other structure of this formula, so none was compared."], "structure": {"cell": {"a": 10.796, "b": 3.777, "c": 10.573}, "sites": [["Zr", "4c", 0.0502, 0.25, 0.1198], ["Zr", "4c", 0.2156, 0.25, 0.788], ["Zr", "4c", 0.3796, 0.25, 0.0623], ["Ni", "4c", 0.1272, 0.25, 0.3763], ["As", "4c", 0.3093, 0.25, 0.4977], ["As", "4c", 0.4784, 0.25, 0.8097]], "relaxed_in": "r²SCAN", "before_relaxation": {"source": "a calculated one from the Alexandria database", "space_group": "Pnma", "cell": {"a": 10.871, "b": 3.807, "c": 10.576}, "sites": [["Zr", "4c", 0.0489, 0.25, 0.1197], ["Zr", "4c", 0.2139, 0.25, 0.7901], ["Zr", "4c", 0.3787, 0.25, 0.0645], ["Ni", "4c", 0.1283, 0.25, 0.3761], ["As", "4c", 0.3094, 0.25, 0.4999], ["As", "4c", 0.4777, 0.25, 0.81]]}}, "values": {"formation_energy_eV_per_atom": -1.047, "energy_above_hull_meV_per_atom": 19, "cohesive_energy_eV_per_atom": 5.62, "band_gap_eV": 0.0, "states_at_fermi_level_per_eV_per_atom": 0.53, "unenhanced_sommerfeld_coefficient_mJ_per_K2_per_mol_of_atoms": 1.25, "density_g_per_cm3": 7.43, "volume_Å3_per_atom": 17.97, "magnetic_order": "none", "dimensions_of_bonding": 3, "is_polar": false, "nearest_neighbours_Å": {"Ni–As": 2.32, "Zr–Ni": 2.7, "Zr–As": 2.75}, "neighbours": {"Zr1": "5 As (2 at 2.75, 2 at 2.77 and 1 at 2.88 Å), 1 Ni at 2.84 Å and 11 Zr at 3.34 to 3.94 Å", "Zr2": "2 Ni at 2.70 Å, 5 As at 2.76 to 3.23 Å and 9 Zr at 3.21 to 3.78 Å", "Zr3": "3 Ni (2 at 2.73 and 1 at 2.75 Å), 5 As (2 at 2.78, 2 at 2.86 and 1 at 2.88 Å) and 6 Zr at 3.21 to 3.61 Å", "Ni": "3 As (2 at 2.32 and 1 at 2.35 Å) and 6 Zr at 2.70 to 2.84 Å [NiAs₃ trigonal plane]", "As1": "1 Ni at 2.35 Å and 8 Zr at 2.75 to 3.23 Å", "As2": "2 Ni at 2.32 Å (109° apart) and 7 Zr at 2.76 to 2.88 Å"}, "shortest_distances_of_other_pairs_Å": {"Ni–Ni": 3.78}, "lowest_mixture_of_other_formulas": [{"formula": "Zr2NiAs", "space_group": "P2_1/m", "share_of_atoms": 0.667, "formation_energy_eV_per_atom": -0.933, "structure_is_by_analogy": true}, {"formula": "ZrAs", "space_group": "P6_3/mmc", "share_of_atoms": 0.333, "formation_energy_eV_per_atom": -1.332, "structure_is_from": "the Materials Project"}], "energy_above_that_mixture_meV_per_atom": 19}, "notes_on_the_results": {"notes": ["Through its 5 As, Zr1 shares edges with 11 Zr and 1 Ni, and corners with 11 Zr (Zr–As–Zr 129 to 151°) and 5 Ni. Through its 5 As, Zr2 shares a face with 1 Zr, edges with 7 Zr and 2 Ni, and corners with 16 Zr (Zr–As–Zr 80 to 153°) and 3 Ni. Through its 5 As, Zr3 shares a face with 1 Zr, edges with 8 Zr and 3 Ni, and corners with 13 Zr (Zr–As–Zr 123 to 151°) and 2 Ni. Through its 3 As, Ni shares edges with 6 Zr, and corners with 10 Zr and 2 Ni (Ni–As–Ni 109°).", "The relaxed crystal is itself among the listed phases, one from Alexandria.", "No lower state came from starting with parallel or opposed spins."]}, "run_times": {"relaxation_and_ground_state": ["The learned potential PET-OMat, first guess at the structure, which DFT may not use (24 atoms): 8 s on 4 vCPUs (Intel Xeon).", "r²SCAN single point, 10 runs (24 atoms): from 19 s (108 k-points, light settings) to 1.8 min (84 k-points, spin-polarised, light settings) on 4 vCPUs, summing to 9.0 min.", "r²SCAN single point (48 atoms, 54 k-points, spin-polarised, light settings): 5 s on one H100 GPU.", "r²SCAN single point (48 atoms, 54 k-points, spin-polarised, light settings): 51 s on 16 vCPUs (AMD EPYC).", "r²SCAN relaxation (24 atoms, 90 k-points, 6 steps): 4 s on one H100 GPU.", "r²SCAN single point with band energies (24 atoms, 108 k-points, bands at 135 k-points): 58 s on 16 vCPUs (Intel Xeon).", "Together these used 66 vCPU-minutes and 9 s of an H100."]}}